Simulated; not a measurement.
{"formula": "Cu2O", "space_group": "Imma", "property": "Seebeck coefficient against doping and temperature", "of": {"carriers": "holes"}, "method": {"name": "Boltzmann equation at a constant relaxation time, on HSE06's bands with spin–orbit coupling, as our own script fitted them to its levels and r²SCAN's", "program": "The DFT code and BoltzTraP2 26.3.1", "known_error": "In our tests on five undoped semimetals at 300 K, it had the wrong sign in two, and missed the measured coefficients by 8 to 79 μV/K, while it gave another, Fe₂VAl, a false gap of about 1 eV. In later tests with the DFT code on ScAs and WSi₂, whose bands overlap by over 1 eV, it had the right signs, and missed their small coefficients by up to 7 μV/K. In our tests on 16 doped crystals with gaps under 1 eV in r²SCAN, it missed 66 measured coefficients by 20 μV/K in the median, and nine in ten by under 70."}, "notes": ["BoltzTraP2 interpolated the bands from 268 k-points that symmetry leaves distinct, and misses further points near the edges by about 2 meV.", "Each mass is that of one parabolic band with as many holes and the same conductivity or Seebeck coefficient. Those are of the holes alone, and count the undoped crystal's own among them.", "The values without an axis are for grains of all orientations side by side.", "While one sign of carrier conducts, the coefficient depends on how the relaxation time changes with energy, and not on its length. The second set of values has scattering in proportion to the density of states, which in doped crystals missed measurements by more, nearly always falling short, and sometimes had the wrong sign.", "Doping only moves the Fermi level in the static crystal's bands, which is crude at 10²¹ per cm³. Phonon drag and polarons are left out, and whether the crystal can be so doped or so heated isn't calculated.", "The remaining notes are on the crystal's structure and ground state.", "r²SCAN binds monovalent Cu in oxides too weakly against divalent Cu and the metal, by about 0.1 eV for each Cu atom in our test against measurement. So it makes Cu₂O unstable against CuO and Cu, though the real one is stable.", "r²SCAN puts Cu's and Ag's filled d levels too high, so such a compound's gap is typically 0.8 to 1.5 eV too narrow, and can close."], "caution": "Some of these results are doubtful; see the notes after them.", "values": {"net_doping_per_cm3": [1e+18, 1e+19, 1e+20, 1e+21], "seebeck_coefficient_microvolt_per_K": {"300 K": [633, 435, 244, 95], "600 K": [733, 544, 348, 174], "900 K": [-153, 566, 415, 230]}, "seebeck_coefficient_with_scattering_by_density_of_states_microvolt_per_K": {"300 K": [570, 373, 184, 49], "600 K": [196, 461, 273, 102], "900 K": [-481, -392, 293, 150]}, "seebeck_coefficient_by_axis_microvolt_per_K": {"a": {"300 K": [637, 439, 247, 97], "600 K": [732, 544, 348, 171], "900 K": [-212, 549, 410, 223]}, "b": {"300 K": [612, 414, 221, 77], "600 K": [708, 526, 332, 171], "900 K": [-318, 524, 420, 244]}, "c": {"300 K": [644, 446, 254, 102], "600 K": [749, 553, 357, 178], "900 K": [307, 605, 419, 231]}}, "conductivity_over_relaxation_time_1e18_per_ohm_m_s": {"300 K": [0.016, 0.16, 1.6, 15], "600 K": [0.015, 0.15, 1.5, 14], "900 K": [0.056, 0.14, 1.3, 13]}, "conductivity_over_relaxation_time_by_axis_1e18_per_ohm_m_s": {"a": {"300 K": [0.019, 0.19, 1.9, 18], "600 K": [0.018, 0.17, 1.7, 16], "900 K": [0.078, 0.17, 1.6, 15]}, "b": {"300 K": [0.012, 0.12, 1.2, 8.2], "600 K": [0.0093, 0.092, 0.9, 7.7], "900 K": [0.059, 0.087, 0.8, 7.6]}, "c": {"300 K": [0.017, 0.17, 1.8, 18], "600 K": [0.017, 0.17, 1.7, 17], "900 K": [0.031, 0.16, 1.6, 16]}}, "undoped_seebeck_coefficient_microvolt_per_K": {"600 K": -568, "900 K": -377}, "undoped_seebeck_coefficient_with_scattering_by_density_of_states_microvolt_per_K": {"600 K": -637, "900 K": -412}, "undoped_seebeck_coefficient_by_axis_microvolt_per_K": {"a": {"600 K": -589, "900 K": -393}, "b": {"600 K": -629, "900 K": -422}, "c": {"600 K": -259, "900 K": -157}}, "undoped_conductivity_over_relaxation_time_1e18_per_ohm_m_s": {"600 K": 0.004, "900 K": 0.1}, "undoped_conductivity_over_relaxation_time_by_axis_1e18_per_ohm_m_s": {"a": {"600 K": 0.0058, "900 K": 0.15}, "b": {"600 K": 0.0047, "900 K": 0.12}, "c": {"600 K": 0.0013, "900 K": 0.035}}, "undoped_carriers_of_each_sign_per_cm3": {"600 K": 1.9e+16, "900 K": 5.1e+17}, "fermi_level_below_the_valence_band_top_eV": {"300 K": [-0.12, -0.06, 0.0, 0.11], "600 K": [-0.31, -0.19, -0.07, 0.08], "900 K": [-0.51, -0.34, -0.16, 0.04]}, "conductivity_mass_in_electron_masses": {"300 K": [1.7, 1.7, 1.8, 1.9], "600 K": [1.9, 1.9, 1.9, 2.1], "900 K": [2.1, 2.1, 2.1, 2.2]}, "seebeck_mass_in_electron_masses": {"300 K": [2.9, 3.0, 3.0, 3.4], "600 K": [3.4, 3.4, 3.5, 3.8], "900 K": [3.9, 3.9, 3.9, 4.1]}, "highest_power_factor_over_relaxation_time_1e10_W_per_m_K2_s": {"300 K": 13, "600 K": 41, "900 K": 68}, "doping_at_that_power_factor_per_cm3": {"300 K": 8e+20, "600 K": 1e+21, "900 K": 1e+21}, "seebeck_coefficient_at_that_power_factor_microvolt_per_K": {"300 K": 106, "600 K": 174, "900 K": 230}, "gap_of_these_bands_eV": 0.8}, "structure": {"cell": {"a": 6.645, "b": 7.445, "c": 3.163}, "sites": [["Cu", "4a", 0, 0, 0], ["Cu", "4c", 0.25, 0.25, 0.25], ["O", "4e", 0, 0.25, 0.993]], "relaxed_in": "r²SCAN", "starting_structure": "a calculated one from the Open Quantum Materials Database"}, "ground_state": {"method": "r²SCAN", "program": "dft", "energy_above_hull_meV_per_atom": 148, "magnetic_order": "none"}, "notes_on_the_results": {"notes": ["The bands are r²SCAN's, corrected by a fit to HSE06's own levels at 62 k-points. Near the edges the fit misses a point that is left out of it by about 14 meV, on average.", "The bands have a gap of 0.80 eV, against an overlap of 0.02 eV in r²SCAN with spin–orbit coupling.", "Within 0.3 eV of their top, the valence bands have maxima at a point near k = (0, 0.01, 0.42) (2 valleys) and at a point near k = (0, 0, 0.39) (2 valleys, 0.17 eV lower). Here k is in the reciprocal axes of the conventional cell. Valleys with a barrier of under 15 meV between them count as one.", "If the real crystal has a gap, even HSE06 may leave it too narrow or closed, since the structure was relaxed without one, which can move the bonds that set it.", "The undoped crystal's own electrons and holes change the coefficient by 10 μV/K or more up to 10¹⁹ per cm³ at 900 K, and the second set's often at heavier doping and lower temperature too. Those values, of which some even have their sign reversed, hang on the gap, and on giving electrons and holes the same relaxation time.", "The undoped values hang on the gap, and the coefficient above all on the assumption that electrons and holes have the same relaxation time. At 600 K they hold only for a perfect crystal, since a real one's defects can outnumber so few carriers. At 300 K the gap is too wide for the sums to give them.", "The highest power factor is sought among the dopings of 10¹⁷ to 10²¹ per cm³ that give the coefficient the carriers' own sign, and leave the Fermi level within 0.5 eV of the gap. At 600 and 900 K it is still rising at one of those limits.", "The remaining notes are on the crystal's structure and ground state.", "The crystal's relaxation began in space group Pnma with 12 atoms in the primitive cell, and ended within 0.03 Å of the higher symmetry of space group Imma.", "Another structure of this formula, a measured one (COD 9007497) in space group Pn-3m, lies 122 meV per atom below the crystal."]}, "run_times": {"this_property": ["r²SCAN+SOC single point with band energies, 8 runs (6 atoms, 800 k-points): from 13 s (bands at 25 k-points) to 29 s (bands at 148 k-points) on 16 vCPUs (AMD EPYC), summing to 2.3 min.", "Gaussian-process model of a hybrid's correction to the bands, 4 runs: 1 to 2 s each on 4 vCPUs (Intel Xeon), summing to 6 s.", "HSE06+SOC single point with band energies, 3 runs (6 atoms, 81 k-points, light settings): from 49 s to 62 s (both of those: bands at 12 k-points) on 16 vCPUs (AMD EPYC), summing to 2.8 min.", "BoltzTraP2, band interpolation and Boltzmann transport (6 atoms, 5 bands, 268 irreducible k-points): 25 s on 4 vCPUs (Intel Xeon).", "BoltzTraP2, band interpolation and search for valleys (6 atoms, 5 bands, 268 irreducible k-points): 20 s on 4 vCPUs (Intel Xeon).", "Together these used 84 vCPU-minutes."]}}